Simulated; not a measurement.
{"material": "amorphous La₀.₈Hf₀.₂O₁.₆ on GaN", "family": "amorphous insulators on GaN and silicon carbide", "design": {"channel": "GaN", "host": "La", "guest": "Hf", "share": 0.2, "nitrogen": 0}, "what": "one cell of amorphous La₀.₈Hf₀.₂O₁.₆", "formula": "Hf7La28O56", "method": "Quenched from the melt with the learned potential PET-MAD, which also gave the vibrations, and relaxed with its cell in r²SCAN (our DFT code). The gap with vibrations is from one snapshot, so its difference from the gap at rest is noisy. A gap is at Γ. It passes over one filled level for every 20 anions, and up to as many empty ones that are spread over fewer than ten atoms. The optical permittivity is from r²SCAN in VASP.", "check_against_measurements": {"summary": "Barriers for holes were compared with 18 photoemission values from three groups, mostly of simple oxides on GaN. A change of insulator within one group's values was 0.63 eV off, against 1.03 eV for predicting no change, but among the metal oxides alone it was hardly better than predicting no change. Barriers for electrons failed the same check (1.6 eV off, no better than no change), and oxynitrides, the interface's own dipole and the other properties are unchecked.", "properties": {"barrier for holes": {"bar": "missed, with an error in a change of 0.63 eV, where 0.5 was allowed and predicting no change gives 1.03", "least_change_taken_as_resolved": "0.65 eV"}}, "failed": {"barrier for electrons": "an error in a change of 1.63 eV, against a bar of 0.50 and 1.60 for predicting no change"}}, "known_limit": "Against 12 measured cases on GaN and SiC, ten of this method's conduction edges were within about 0.8 eV, as often high as low. MgO's was about 3 eV too low, and that of an oxide of Al and Ti 1.5 eV too high. So a change in the barrier for electrons between insulators was no better than predicting none.", "caveats": ["By our own rule, a cell is partly crystallised if its cations' strongest Bragg peak is over half a perfect crystal's. Glassy ones have 0.15 to 0.4 of it, and some lie between.", "The hybrid's gaps of these glasses can miss those of real films by about 2 eV either way. Silica's is 9.9 eV against a measured 8.9 (Afanas'ev and Stesmans, 2000), and MgO's barriers on GaN are 2.3 eV for holes and 0.1 for electrons, against a measured 1.2 and 2.8 (Supardan and colleagues, 2019)."], "quench_ps": 13.8, "partly_crystallised": false, "density_g_cm3": 6.677, "optical_permittivity_zz": 4.206, "gap_ev": {"r2scan": 4.0, "hse06": 5.006, "dielectric_dependent_pbe0": 5.642, "dielectric_dependent_pbe0_with_vibrations": 5.528}, "cations": {"Hf": {"anions_around": 5.571, "median_bond_angstrom": 2.07}, "La": {"anions_around": 6.571, "median_bond_angstrom": 2.476}}, "largest_force_left_ev_angstrom": 0.02, "structure_from_learned_potential": {"lattice_angstrom": [[11.411, 0.0, 0.0], [0.0, 11.411, 0.0], [0.0, 0.0, 11.411]], "sites_fractional": [["La", 0.2772, 0.6793, 0.4494], ["La", 0.0897, 0.2192, 0.8826], ["O", 0.5382, 0.3815, 0.7096], ["O", 0.4429, 0.7903, 0.349], ["La", 0.607, 0.64, 0.9915], ["O", 0.842, 0.575, 0.7378], ["La", 0.8827, 0.1855, 0.1108], ["O", 0.2119, 0.0567, 0.4825], ["La", 0.8325, 0.8499, 0.0823], ["La", 0.0722, 0.7689, 0.742], ["O", 0.7658, 0.3318, 0.6411], ["O", 0.541, 0.211, 0.8975], ["La", 0.8443, 0.3532, 0.4526], ["La", 0.3795, 0.2671, 0.7733], ["O", 0.4747, 0.4749, 0.9899], ["O", 0.9906, 0.6038, 0.2326], ["O", 0.5124, 0.0539, 0.0984], ["Hf", 0.8884, 0.9971, 0.8037], ["O", 0.7808, 0.8136, 0.278], ["O", 0.1578, 0.798, 0.3389], ["La", 0.75, 0.7701, 0.6895], ["O", 0.586, 0.6938, 0.8005], ["O", 0.0727, 0.9956, 0.8444], ["O", 0.0959, 0.1151, 0.0807], ["O", 0.2968, 0.8266, 0.6213], ["O", 0.6116, 0.5867, 0.2088], ["O", 0.6327, 0.5642, 0.5949], ["O", 0.3738, 0.5992, 0.6816], ["O", 0.3773, 0.6739, 0.088], ["O", 0.2397, 0.2742, 0.2632], ["Hf", 0.7916, 0.9648, 0.3846], ["La", 0.4258, 0.5011, 0.2147], ["La", 0.1386, 0.9947, 0.2931], ["La", 0.4321, 0.9509, 0.4717], ["O", 0.6247, 0.8396, 0.0316], ["Hf", 0.7045, 0.4645, 0.7268], ["O", 0.5485, 0.8059, 0.5827], ["O", 0.2394, 0.556, 0.2843], ["O", 0.7021, 0.4456, 0.907], ["La", 0.1664, 0.7092, 0.1484], ["O", 0.9331, 0.1582, 0.7497], ["La", 0.3268, 0.2283, 0.4425], ["La", 0.2698, 0.0081, 0.7212], ["O", 0.2757, 0.0853, 0.9163], ["O", 0.2719, 0.9385, 0.1306], ["O", 0.7752, 0.0528, 0.2302], ["O", 0.4778, 0.3035, 0.1477], ["O", 0.0945, 0.6359, 0.5455], ["La", 0.3319, 0.1608, 0.1074], ["Hf", 0.1526, 0.9524, 0.9948], ["O", 0.8046, 0.5551, 0.3927], ["O", 0.8184, 0.1366, 0.4776], ["O", 0.4355, 0.9072, 0.8104], ["O", 0.4325, 0.1111, 0.6299], ["O", 0.9695, 0.3511, 0.0073], ["O", 0.4, 0.0776, 0.3104], ["O", 0.2536, 0.3535, 0.9022], ["Hf", 0.4687, 0.4869, 0.5844], ["O", 0.8171, 0.0342, 0.9665], ["O", 0.7871, 0.8086, 0.4982], ["Hf", 0.4486, 0.7648, 0.7124], ["La", 0.5921, 0.0069, 0.9121], ["La", 0.6456, 0.1595, 0.5983], ["La", 0.4576, 0.8613, 0.1589], ["O", 0.5453, 0.2698, 0.4456], ["O", 0.1342, 0.541, 0.0399], ["O", 0.8951, 0.8135, 0.8493], ["O", 0.8114, 0.6423, 0.0389], ["O", 0.9191, 0.3335, 0.261], ["La", 0.9421, 0.5338, 0.9217], ["O", 0.7116, 0.3036, 0.1226], ["La", 0.2847, 0.5558, 0.9137], ["O", 0.0285, 0.3251, 0.5111], ["La", 0.6341, 0.6839, 0.4047], ["O", 0.9688, 0.96, 0.3903], ["O", 0.1848, 0.2043, 0.7], ["O", 0.1884, 0.7921, 0.917], ["O", 0.0384, 0.8782, 0.1111], ["La", 0.594, 0.1636, 0.2668], ["La", 0.014, 0.1104, 0.5647], ["La", 0.8045, 0.5076, 0.1956], ["La", 0.1007, 0.4127, 0.203], ["O", 0.4547, 0.5511, 0.4226], ["Hf", 0.5865, 0.3386, 0.003], ["O", 0.1046, 0.5631, 0.7939], ["O", 0.7209, 0.9857, 0.7369], ["O", 0.3207, 0.3853, 0.5842], ["O", 0.9666, 0.9224, 0.6505], ["La", 0.9567, 0.7191, 0.3997], ["O", 0.6221, 0.0143, 0.4314], ["La", 0.1284, 0.4491, 0.627]]}, "structure_after_r2scan": {"lattice_angstrom": [[11.495, 0.069, 0.046], [0.069, 11.192, -0.137], [0.046, -0.137, 11.668]], "sites_fractional": [["La", 0.2829, 0.6804, 0.4509], ["La", 0.0975, 0.2257, 0.8783], ["O", 0.5518, 0.3642, 0.6827], ["O", 0.4424, 0.7986, 0.3536], ["La", 0.5973, 0.6428, 0.9837], ["O", 0.828, 0.5903, 0.7291], ["La", 0.8805, 0.1908, 0.1078], ["O", 0.1946, 0.0463, 0.4739], ["La", 0.8254, 0.8481, 0.0886], ["La", 0.065, 0.7677, 0.754], ["O", 0.7806, 0.3476, 0.648], ["O", 0.5373, 0.2126, 0.8967], ["La", 0.8687, 0.3605, 0.4662], ["La", 0.3891, 0.2777, 0.7576], ["O", 0.464, 0.4722, 0.9715], ["O", 0.9911, 0.609, 0.2166], ["O", 0.5129, 0.0575, 0.1065], ["Hf", 0.886, 0.9959, 0.8215], ["O", 0.7481, 0.8263, 0.2752], ["O", 0.158, 0.7925, 0.3343], ["La", 0.7495, 0.7834, 0.6788], ["O", 0.5899, 0.6528, 0.7792], ["O", 0.0802, 0.9806, 0.84], ["O", 0.0775, 0.1174, 0.0586], ["O", 0.3218, 0.8375, 0.6106], ["O", 0.6063, 0.5808, 0.1946], ["O", 0.6306, 0.5505, 0.567], ["O", 0.3329, 0.6096, 0.7007], ["O", 0.3877, 0.688, 0.0877], ["O", 0.1964, 0.2304, 0.2596], ["Hf", 0.7892, 0.9684, 0.3854], ["La", 0.411, 0.5119, 0.199], ["La", 0.1218, 0.993, 0.2894], ["La", 0.443, 0.9653, 0.4803], ["O", 0.6222, 0.8416, 0.0304], ["Hf", 0.6878, 0.4831, 0.7204], ["O", 0.5579, 0.7983, 0.5794], ["O", 0.2299, 0.5437, 0.3059], ["O", 0.694, 0.4466, 0.8974], ["La", 0.1603, 0.7036, 0.1512], ["O", 0.938, 0.1577, 0.7696], ["La", 0.265, 0.2296, 0.4434], ["La", 0.2871, 0.9979, 0.7397], ["O", 0.2766, 0.087, 0.9275], ["O", 0.2681, 0.9472, 0.1341], ["O", 0.7827, 0.0669, 0.2418], ["O", 0.4724, 0.3127, 0.1446], ["O", 0.0939, 0.6481, 0.5558], ["La", 0.3333, 0.159, 0.117], ["Hf", 0.1484, 0.9533, 0.9995], ["O", 0.8152, 0.5575, 0.3883], ["O", 0.8359, 0.1395, 0.4952], ["O", 0.4458, 0.8703, 0.8208], ["O", 0.4494, 0.1011, 0.6496], ["O", 0.97, 0.3625, 0.0125], ["O", 0.4091, 0.1088, 0.329], ["O", 0.2308, 0.3836, 0.8267], ["Hf", 0.5091, 0.4307, 0.5214], ["O", 0.8057, 0.0334, 0.9756], ["O", 0.7887, 0.8081, 0.4907], ["Hf", 0.452, 0.7423, 0.7017], ["La", 0.5867, 0.0056, 0.916], ["La", 0.6716, 0.167, 0.6173], ["La", 0.4603, 0.864, 0.1676], ["O", 0.5982, 0.305, 0.4403], ["O", 0.2069, 0.5028, 0.0743], ["O", 0.8913, 0.8153, 0.865], ["O", 0.7991, 0.6417, 0.0372], ["O", 0.9087, 0.334, 0.2673], ["La", 0.9085, 0.5289, 0.908], ["O", 0.7071, 0.3069, 0.1141], ["La", 0.2827, 0.5729, 0.9085], ["O", 0.0655, 0.326, 0.5112], ["La", 0.6316, 0.6864, 0.3995], ["O", 0.9634, 0.9444, 0.3958], ["O", 0.1947, 0.1775, 0.6958], ["O", 0.1816, 0.7806, 0.9372], ["O", 0.0348, 0.8822, 0.1159], ["La", 0.5967, 0.1772, 0.2698], ["La", 0.0158, 0.0906, 0.5817], ["La", 0.7997, 0.506, 0.1957], ["La", 0.0958, 0.4094, 0.2106], ["O", 0.4557, 0.5473, 0.4056], ["Hf", 0.5817, 0.3422, 0.9996], ["O", 0.0797, 0.5728, 0.8097], ["O", 0.7217, 0.9961, 0.7497], ["O", 0.3431, 0.3793, 0.5675], ["O", 0.9416, 0.9131, 0.6625], ["La", 0.9633, 0.7155, 0.4075], ["O", 0.6309, 0.0337, 0.4427], ["La", 0.1562, 0.4657, 0.6446]]}, "run_times": ["r²SCAN and HSE06 on the channel's crystal in our DFT code (4 atoms): 11 s on 16 vCPUs (Intel Xeon).", "melt, quench and vibrations of the glass with PET-MAD, 6 runs (91 atoms): 1,328 to 1,493 s each on 4 vCPUs (AMD EPYC).", "r²SCAN relaxation of the glass in our DFT code, 6 runs (91 atoms): 168 to 348 s each on 16 vCPUs (AMD EPYC, Intel Xeon).", "levels of the glass in our DFT code, once with HSE06 and twice with dielectric-dependent PBE0, 6 runs (91 atoms): 283 to 843 s each on 16 vCPUs (AMD EPYC, Intel Xeon).", "melt and quench of the insulator on the channel with PET-MAD, 10 runs (268 atoms): 1,113 to 5,757 s each on 16 vCPUs (AMD EPYC).", "r²SCAN relaxation of the stack in our DFT code, 10 runs (358 atoms): 402 to 1,560 s each on 16 vCPUs (Intel Xeon)."]}